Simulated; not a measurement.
{"formula": "CaNiP4O12", "space_group": "C2/c", "property": "relaxed structure and formation energy", "method": {"name": "r²SCAN+U (U = 2.4 eV on Ni)", "program": "dft", "known_error": "On oxides and halides with a U in our tests, it missed measured formation enthalpies by 0.03 eV per atom and volumes by 1% on average. Its competing phases and elements may have used any of our builds. Put on one zero, their energies agreed within 0.13 meV per atom in nine of ten, but about one magnetic run in fifty ended in another state."}, "notes": ["A learned potential took the relaxation's first steps, and DFT finished it. No distortion of lower symmetry was looked for, except any that an order of spins or orbitals brings, so the crystal may be unstable against one.", "The hull is built from a list of measured and predicted phases of these elements, in the same method. Most of those were relaxed by a learned potential and then loosely by DFT, which in a few left the potential's cell as it was.", "The energies of the metals with a U, and of O₂, F₂ and Cl₂, each have a shift that is fitted to measured formation enthalpies.", "A label such as P1 counts that element's sites, in the structure's order.", "The formation energy is relative to fcc Ca, Ni's fitted energy, black P (measured enthalpies usually start from red P or else from white P, which lies higher) and O₂'s fitted energy.", "Our list of phases has no other structure of this formula, so none was compared.", "The relaxed crystal is itself among the listed phases, one from the Materials Project.", "In our tests on oxides of divalent Mn or Ni, the gap in r²SCAN with a U was mostly too narrow, by up to 1.8 eV.", "r²SCAN+U can choose the wrong magnetic order, or give one to a crystal that really has none."], "values": {"formation_energy_eV_per_atom": -2.517, "energy_above_hull_meV_per_atom": 2, "band_gap_eV": 4.89, "gap_is_direct": true, "least_direct_gap_eV": 4.89, "density_g_per_cm3": 3.02, "volume_Å3_per_atom": 12.68, "magnetic_order": "antiferromagnetic", "kind_of_order_is_decided_in_this_method": true, "net_moment_μB_per_formula_unit": 0.0, "dimensions_of_bonding": 3, "is_polar": false, "nearest_neighbours_Å": {"P–O": 1.47, "Ni–O": 2.04, "Ca–O": 2.24}, "neighbours": {"Ca": "6 O (2 at 2.24, 2 at 2.33 and 2 at 2.41 Å) [CaO₆ octahedron, angles 76 to 99°]", "Ni": "6 O (2 at 2.04 and 4 at 2.09 Å) [NiO₆ octahedron]", "P1 and P2": "4 O at 1.47 to 1.61 Å", "O1": "1 P at 1.47 Å and 1 Ca at 2.24 Å", "O2 and O5": "1 P at 1.51 Å, 1 Ni at 2.09 Å and 1 Ca at 2.33 to 2.41 Å", "O3 and O4": "2 P at 1.59 to 1.61 Å (128 to 140° apart)", "O6": "1 P at 1.47 Å and 1 Ni at 2.04 Å (P–O–Ni 160°)"}, "shortest_distances_of_other_pairs_Å": {"Ca–Ni": 3.35}, "lowest_mixture_of_other_formulas": [{"formula": "CaP2O6", "space_group": "Cc", "share_of_atoms": 0.5, "formation_energy_eV_per_atom": -2.82}, {"formula": "NiP2O6", "space_group": "C2/c", "share_of_atoms": 0.5, "formation_energy_eV_per_atom": -2.218, "structure_is_from": "our own calculations"}], "energy_above_that_mixture_meV_per_atom": 2}, "structure": {"cell": {"a": 12.15, "b": 8.711, "c": 9.785, "beta": 118.21}, "sites": [["Ca", "4e", 0, 0.5509, 0.25], ["Ni", "4c", 0.25, 0.25, 0], ["P", "8f", 0.0024, 0.2195, 0.4704], ["P", "8f", 0.1919, 0.0017, 0.6975], ["O", "8f", 0.0393, 0.3609, 0.4209], ["O", "8f", 0.0583, 0.2346, 0.9266], ["O", "8f", 0.0863, 0.1188, 0.1789], ["O", "8f", 0.1227, 0.1121, 0.5512], ["O", "8f", 0.2119, 0.4163, 0.8289], ["O", "8f", 0.2356, 0.0849, 0.845]], "relaxed_in": "r²SCAN+U (U = 2.4 eV on Ni)", "before_relaxation": {"source": "a calculated one from the Materials Project", "space_group": "C2/c", "cell": {"a": 12.079, "b": 8.701, "c": 9.734, "beta": 118.15}, "sites": [["Ca", "4e", 0, 0.5522, 0.25], ["Ni", "4c", 0.25, 0.25, 0], ["P", "8f", 0.0042, 0.2189, 0.4712], ["P", "8f", 0.192, 0.001, 0.6998], ["O", "8f", 0.0406, 0.3602, 0.4209], ["O", "8f", 0.0582, 0.2337, 0.927], ["O", "8f", 0.0833, 0.1163, 0.1774], ["O", "8f", 0.1257, 0.114, 0.555], ["O", "8f", 0.2122, 0.4132, 0.8263], ["O", "8f", 0.2361, 0.0824, 0.8485]]}}, "notes_on_the_results": {"notes": ["Through its 6 O, Ca shares edges with 2 Ni, and corners with 6 P. Through its 6 O, Ni shares edges with 2 Ca, and corners with 6 P. Through its 4 O, P1 shares corners with 2 Ca, 1 Ni and 2 P (P–O–P 128 to 140°). Through its 4 O, P2 shares corners with 1 Ca, 2 Ni and 2 P (P–O–P 128 to 140°).", "Occupations of the d shells' natural orbitals, out of 1 for each spin, with U = 2.4 eV on Ni: Ni, majority 1.00 × 4, 0.99 and minority 1.00 × 3, 0.11 × 2.", "The band gap is direct, at the zone-boundary point k = (1, 0, 0). The conduction bands are as low at the zone-boundary point k = (1, 0, −0.5), to within 0.01 eV. Here k is in the reciprocal axes of the conventional cell."]}, "run_times": {"relaxation_and_ground_state": ["The learned potential PET-OMat, first guess at the structure, which DFT may not use (36 atoms): 13 s on 4 vCPUs (AMD EPYC).", "r²SCAN+U single point, 12 runs (spin-polarised): from 9 s (36 atoms, 3×3×3 k-mesh, light settings) to 56 s (36 atoms, 84 k-points) on 16 vCPUs (AMD EPYC), summing to 4.2 min.", "r²SCAN+U single point (36 atoms, 3×3×3 k-mesh, light settings): 14 s on 4 vCPUs (AMD EPYC).", "r²SCAN+U relaxation (36 atoms, 18 k-points, spin-polarised, 8 steps): 32 s on 16 vCPUs (AMD EPYC).", "r²SCAN+U single point with band energies, 2 runs (36 atoms, 84 k-points, spin-polarised): 76 s (bands at 104 k-points) and 2.3 min (bands at 132 k-points) on 16 vCPUs (AMD EPYC).", "Together these used 2.2 vCPU-hours."]}}